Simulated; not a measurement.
{"formula": "SrCaCu2F8", "space_group": "I-4", "property": "band gap", "method": {"name": "HSE06, without phonons or spin–orbit coupling", "program": "dft", "known_error": "In our tests on 44 magnetic insulators of 3d metals, HSE06 missed the measured gap, mostly an edge of absorption, by 0.7 eV on average, and was usually too wide."}, "notes": ["The least direct gap is taken within one spin.", "Excitations within a partly filled d shell can absorb light far below this gap.", "Coordinates of k are in the reciprocal axes of the conventional cell.", "The remaining notes are on the crystal's structure and ground state.", "r²SCAN can choose the wrong magnetic order, or give one to a crystal that really has none."], "values": {"band_gap_eV": 5.14, "gap_type": "between opposite spins", "valence_top_at": "Γ", "conduction_bottom_at": "zone-boundary point k = (0, 0, 1)", "least_direct_gap_eV": 5.22, "least_direct_gap_at": "zone-boundary point k = (0, 0, 1)", "sizes_of_the_largest_moments_within_atomic_spheres_μB": {"Cu": 0.82}}, "structure": {"cell": {"a": 5.539, "c": 10.559}, "sites": [["Sr", "2a", 0, 0, 0], ["Ca", "2c", 0, 0.5, 0.25], ["Cu", "2b", 0, 0, 0.5], ["Cu", "2d", 0, 0.5, 0.75], ["F", "8g", 0.1286, 0.2946, 0.4405], ["F", "8g", 0.1558, 0.7864, 0.8034]], "relaxed_in": "r²SCAN", "starting_structure": "a calculated one from the Alexandria database"}, "ground_state": {"method": "r²SCAN", "program": "dft", "energy_above_hull_meV_per_atom": 80, "band_gap_eV": 1.91, "magnetic_order": "ferrimagnetic"}, "notes_on_the_results": {"notes": ["The valence top is in the spin of the negative moments, and the conduction bottom in the other.", "The remaining notes are on the crystal's structure and ground state.", "Its opposed Cu moments are equal, as in an antiferromagnet, and it counts as ferrimagnetic only because no symmetry relates their sites."]}, "run_times": {"this_property": ["HSE06 single point (12 atoms, 4×4×4 k-mesh, spin-polarised): 29 s on 16 vCPUs (AMD EPYC)."]}}